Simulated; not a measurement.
{"formula": "Cs", "space_group": "Im-3m", "property": "relaxed structure and ground state", "method": {"name": "r²SCAN+D4", "program": "dft", "in_general": "The crystal is relaxed with density functional theory in a plane-wave PAW code, using r²SCAN+D4, with spin. That is r²SCAN, a meta-GGA functional, with the D4 correction for dispersion forces. DFT starts from a learned potential's guess (PET-MAD or PET-OMat) where that lies near the starting structure, and from the starting structure too where the guess goes far. A few collinear magnetic orders are tried wherever a moment survives, and the relaxation keeps the starting symmetry unless such an order lowers it. All this is at 0 K, for perfectly ordered crystals, without zero-point energy, spin–orbit coupling or a Hubbard U. D4 adds an attraction between pairs of atoms, whose strength goes by their elements, their numbers of neighbours and their estimated charges, and a term for triples. For many elements the pairs' strength can change abruptly with the number of neighbours, which put steps of up to 40 meV per atom in the energies of their measured crystals as we scaled the cells. Such steps turned up with Be, Na, Mg, K, Ca, Cr, Mn, Fe, Co, Ni, Rb, Sr, Tc, Ru, Pd, In, Sn, Cs, Ba, Eu, Re, Os, Tl and Pb, though seldom with some of them. Smaller ones, of up to about 7 meV per atom, also turned up with some of the other elements, most often Mo and W."}, "notes": ["The dispersion term of r²SCAN+D4 can change abruptly with an atom's number of neighbours. As we scaled measured crystals' cells, this put steps of up to 5 meV per atom in the energies of some with Cs. We didn't check this crystal or its elements' references for such a step. One could make its cell and energy wrong."], "structure": {"cell": {"a": 6.25}, "sites": [["Cs", "2a", 0, 0, 0]], "relaxed_in": "r²SCAN+D4", "starting_structure": "a measured one from the Crystallography Open Database", "before_relaxation": {"space_group": "Im-3m", "cell": {"a": 6.067}, "sites": [["Cs", "2a", 0, 0, 0]]}}, "values": {"volume_Å3_per_atom": 122.09, "density_g_per_cm3": 1.81, "formation_energy_eV_per_atom": 0.0, "band_gap_eV": 0.0, "magnetic_order": "none"}, "measured": ["Measured at 78 K: a = 6.067 Å (Barrett, Acta Crystallographica, 1956; COD 9011011). The relaxed volume is 9.3% larger."], "notes_on_the_results": {"notes": ["Relaxed Cs: space group Im-3m, 1 atom in the primitive cell, 122.09 Å³ per atom, 1.81 g/cm³", "Neighbours: Cs has 8 Cs at 5.41 Å [cube].", "Formation energy: 0.000 eV per atom, from bcc Cs (space group Im-3m).", "Magnetism: no moments. Weak ones appear on a coarse mesh of k-points, but not on the finest.", "Band gap (r²SCAN+D4): none, so it is a metal. The density of states at the Fermi level, averaged over about 0.1 eV, is 1.19 per eV per atom."]}, "run_times": {"this_calculation": ["r²SCAN+D4 single point, 3 runs (1 atom): from 4 s (5×5×5 k-mesh, spin-polarised) to 5 s (8×8×8 k-mesh, spin-polarised, light settings) on 4 vCPUs (AMD EPYC), summing to 13 s.", "r²SCAN+D4 relaxation, 4 runs (1 atom): from 6 s (12×12×12 k-mesh, 2 steps) to 39 s (12×12×12 k-mesh, spin-polarised, 2 steps) on 4 vCPUs, summing to 81 s.", "r²SCAN+D4 single point with band energies (1 atom, 8×8×8 k-mesh, bands at 72 k-points): 12 s on 4 vCPUs (Intel Xeon).", "Together these used 7.1 vCPU-minutes."]}}